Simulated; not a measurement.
{"property": "capture of carriers at a defect's level", "host": "α-Al₂O₃", "formula": "Al2O3", "space_group": "R-3c", "defect": "Ga on a site of Al next to an interstitial Cu", "symbol": "Ga_Al–Cu_i", "level": "(0/-1)", "method": "Every value is calculated by DFT, and not measured, in our plane-wave PAW DFT code. Each is under its method's name: the screened hybrid HSE06; DD-r²SCAN, which is r²SCAN with a share of 1/ε∞ = 0.322 of unscreened exact exchange; the middle-range hybrid HISS; or plain r²SCAN, whose gap is too narrow. The cell has 190 sites, on r²SCAN's lattice, with one mean-value k-point and smooth cutoffs centred on 510 eV (HSE06 and HISS) and 540 eV (DD-r²SCAN and r²SCAN). Each charge's start came from a search of many sites, shapes and spins in r²SCAN and HSE06, on an earlier build. HSE06 relaxed those starts. To find two states that a downhill path joins, one charge's structure is then given the other charge and relaxed. Each method relaxed both states at those spins, and followed each along the line through the minima, with closed shells kept unpolarised. Lower electronic states were searched for at both minima's structures, and not at the other points. The points take a looser SCF tolerance than the default, which moved a test's energy by under 0.2 meV. Where the carrier leaves its orbital on the defect, the difference of the two curves is extended as a straight line. Levels have Kumagai and Oba's correction (Phys. Rev. B 89, 195205), and count from that method's own band edges. The ions beyond the cell are added, as a second vibration that a point charge displaces, to the relaxation energies, Huang–Rhys factors, light, barriers and cross-sections. Cross-sections follow Alkauskas, Yan and Van de Walle (Phys. Rev. B 90, 075202), on each method's anharmonic curves. All take HSE06's electron–phonon coupling with the bands within 26 meV of the edge, uncorrected for the cell's charge, and a point charge's Sommerfeld factor at HSE06's harmonic mean mass. That analysis is by our own code. There is no spin–orbit coupling, dispersion term, vibrational entropy or narrowing of the gap by vibrations.", "lab_check": {"result": "This kind missed most of the marks that were set before it was compared with measurements. Only its levels passed. The figures are HSE06's, mostly for Si, Ge and GaN, and no gate oxide or silicon nitride was checked.", "levels": "Passed in HSE06 and DD-r²SCAN, and missed in the other two. 55 of 57 were found, and missed by 0.13 eV on average (10% of the gap), and by up to 0.67. DD-r²SCAN's missed by 0.13, HISS's by 0.18 and r²SCAN's by 0.28. Differences within a host missed by 0.14 eV, which is 90% of their mean size, though those over 0.2 eV had the right sign in 93% of pairs. The only three in oxides (Ga₂O₃ and ZnO) were all about 0.4 eV too shallow (34 to 71% of their depth). HSE06's gaps of GaN and AlN are 8% too narrow, and the other hybrids' 5 to 16% too wide. Oxides' gaps may be further off.", "relaxation_energies": "Missed. 20 were too large by 0.17 eV on average (53% of the measured mean), as an offset and not a factor, and the other hybrids' were larger still. In GaN about 0.07 eV of that comes from how the measured ones are defined. Changes within a host were good to 28%, and those over 0.1 eV had the right sign in 96% of pairs. Ten phonon energies were 37% too low, largely as they leave out the ions beyond the cell.", "light": "Missed. All 16 energies were too low, by 0.45 eV on average (17%; DD-r²SCAN's missed by 12% and HISS's by 11%) and by up to 1.3 in ZnO, though changes over 0.2 eV within a host all had the right sign. Ten widths in GaN were within 11% on average, but their order was unreliable.", "cross_sections": "Missed badly. 30 of 44 got a value. The 16 that release under three times their relaxation energy were off by a median factor of 10, and by up to 10⁵. The other 14 were off by a median factor of about 6,000, and by up to 10¹⁰ or more, nearly all too low, as were all 7 at attractive centres.", "barriers": "Missed. The cross-sections' own had a value for only 11, which missed by 0.02 eV on average, or as much as their size. Of the 16 classical barriers on the curves, 8 were under 0.1 eV, and the rest were 0.12 to 2.3 eV. So a high barrier or a small cross-section here doesn't show that the real capture is slow."}, "known_error": "A random sample, of 69 levels of 25 defects, was repeated in HSE06 in a cell about twice as large, at one k-point. In gaps over 2 eV the levels moved by 0.3% of the gap on average, the relaxation energies by 1.5% of their mean and the barriers by 5% of theirs. In narrower gaps those were 1.3%, 7% and 27%, the last mostly in a few cases. Cross-sections typically moved under twofold, but at worst by over 10⁵ (in Ge). By the later, fuller set of those repeats, about one in nine distances between the minima, and one in seven Huang–Rhys factors, moved by 10% or more. Searching 26 crossings in all coordinates changed their barriers by about 20% of their mean, and lowered 5 by over 0.1 eV. In a small cell, VASP's HSE06 repeated 172 sums of the two relaxation energies to 0.3% of their mean in the wider gaps, and to 0.5% in the narrower. In one more it ended in another electronic state, and was 55% higher. A barrier that rests on an extended curve is rough. Searching 61 defects again, with three times the random moves, found a lower state at 7 of their 183 stable charges (4%).", "definitions": "Q is the mass-weighted distance along the straight line from the higher charge's minimum (x = 0) to the lower's (x = 1). A charge's relaxation energy is its energy at the other's structure above its own minimum. Its phonon energy is from the cell's curvature along Q about that minimum, and its Huang–Rhys factor counts the phonons in its relaxation. A barrier on the curves is the least classical energy at which the two states meet, with the carrier at its band's edge. Tunnelling or a crossing off the line can make a real activation energy far lower, and a repulsive centre's field adds to it. Marcus's is (released − λ)²/4λ, for the mean relaxation energy λ, where the two are within twofold. A capture is inverted if it releases more than the final charge's relaxation energy. Light's energies are vertical ones, between the level and that band's edge. They're given where they lie in the gap and both charges keep the carrier on the defect, and don't show that it glows. A width is at half height, for a Gaussian. It takes one vibration along the line for all those in the cell, and so is narrower than they would give wherever soft and stiff ones both take part. A cross-section is for direct capture by many phonons alone, into one final structure, and is the coefficient over √(3kT/m), with the density-of-states mass. It leaves out capture through excited or hydrogen-like states, other vibrations, Auger capture and light, so a real one can be far larger. The carrier is taken to be in its band, though many oxides trap holes by themselves. A host's atom between the sites, with an empty site beside it, has sometimes just swung aside by about 1 Å, with its bonds whole. A small v is a vacancy.", "notes_with_values_in_HSE06_unless_they_name_another_method": ["Some of these results are doubtful; see the notes after them."], "band_gap_eV": {"HSE06": 8.11, "DD-r²SCAN": 10.15, "HISS": 9.45, "r²SCAN": 7.15}, "level_above_valence_band_eV": {"HSE06": 5.96, "DD-r²SCAN": 7.14, "HISS": 6.65, "r²SCAN": 5.21}, "distance_between_the_minima_u½Å": {"HSE06": 3.14, "DD-r²SCAN": 2.61, "HISS": 2.56, "r²SCAN": 2.77}, "longest_move_of_an_atom_Å": {"HSE06": 0.34, "DD-r²SCAN": 0.29, "HISS": 0.28, "r²SCAN": 0.3}, "part_of_each_relaxation_energy_from_ions_beyond_the_cell_eV": 0.39, "states": [{"charge": 0, "net_spin_μB": 1, "structure_in_HSE06": "One Cu lies between the sites, with 6 O at 1.94 to 2.31 Å and 1 Al at 2.20 Å. One Ga lies 0.57 Å from a 6-fold site of Al, with 3 O at 1.86 Å. Those two atoms are 4.63 Å apart. Of the host's other atoms, these have drawn apart: Al–O from 1.86 to 2.47 Å, Al–O from 1.86 to 2.47 Å and Al–O from 1.86 to 2.47 Å.", "relaxation_energy_eV": {"HSE06": 1.7, "DD-r²SCAN": 1.79, "HISS": 1.8, "r²SCAN": 1.64}, "phonon_energy_meV": {"HSE06": 33, "DD-r²SCAN": 41, "HISS": 42, "r²SCAN": 37}, "Huang_Rhys_factor": {"HSE06": 43.0, "DD-r²SCAN": 38.0, "HISS": 37.0, "r²SCAN": 37.0}}, {"charge": -1, "net_spin_μB": 0, "structure_in_HSE06": "One Al lies between the sites, with 3 O at 1.75 Å and 1 Ga at 2.22 Å. One Cu lies between the sites, with 6 O at 1.91 to 2.48 Å and 1 Al at 2.30 Å. One Ga lies 0.70 Å from a 6-fold site of Al, with 3 O at 1.93 Å and 1 Al at 2.22 Å. A 6-fold site of Al is empty, 1.13 Å from the Al, 1.18 Å from the Cu and 3.35 Å from the Ga.", "relaxation_energy_eV": {"HSE06": 1.81, "DD-r²SCAN": 1.93, "HISS": 1.97, "r²SCAN": 1.69}, "phonon_energy_meV": {"HSE06": 39, "DD-r²SCAN": 47, "HISS": 48, "r²SCAN": 41}, "Huang_Rhys_factor": {"HSE06": 40.0, "DD-r²SCAN": 37.0, "HISS": 36.0, "r²SCAN": 35.0}}], "electron_capture": {"reaction": "Ga_Al–Cu_i(0) + e⁻ → Ga_Al–Cu_i(-1)", "centre": "neutral", "energy_released_eV": {"HSE06": 2.15, "DD-r²SCAN": 3.01, "HISS": 2.79, "r²SCAN": 1.94}, "barrier_on_the_curves_eV": {"HSE06": 0.02, "r²SCAN": 0.01}, "Marcus's_barrier_eV": {"HSE06": 0.02, "DD-r²SCAN": 0.18, "HISS": 0.11, "r²SCAN": 0.01}, "emitted_light_eV": {"HSE06": 0.34, "DD-r²SCAN": 1.08, "HISS": 0.83, "r²SCAN": 0.25}, "its_width_at_0_K_eV": {"DD-r²SCAN": 0.75}, "absorbed_light_that_frees_the_carrier_eV": {"HSE06": 3.86, "DD-r²SCAN": 4.8, "HISS": 4.59, "r²SCAN": 3.58}, "direct_multiphonon_cross_section_at_300_K_cm²": {"HSE06": 8e-14, "DD-r²SCAN": 1.7e-15, "HISS": 9e-15, "r²SCAN": 7.9e-14}, "its_range_among_the_hybrids_in_decades": 1.7, "in_HSE06": {"coupling_eV_per_u½Å": 0.11, "coupling_taken_at": "Ga_Al–Cu_i(-1)", "Sommerfeld_factor_at_300_K": 1.0, "coefficient_at_300_K_cm³_per_s": 1.5e-06, "cross_section_cm²": {"150 K": 1e-13, "450 K": 6.9e-14}, "its_activation_energy_near_300_K_eV": -0.01}}, "hole_capture": {"reaction": "Ga_Al–Cu_i(-1) + h⁺ → Ga_Al–Cu_i(0)", "centre": "attractive", "energy_released_eV": {"HSE06": 5.96, "DD-r²SCAN": 7.14, "HISS": 6.65, "r²SCAN": 5.21}, "barrier_rests_on_an_extended_curve_in": "HSE06, DD-r²SCAN, HISS and r²SCAN", "barrier_on_the_curves_eV": {"HSE06": "over 2.5", "DD-r²SCAN": "over 2.5", "HISS": "over 2.5", "r²SCAN": "over 2.5"}, "Marcus's_barrier_eV": {"HSE06": "over 2.5", "DD-r²SCAN": "over 2.5", "HISS": "over 2.5", "r²SCAN": 1.89}, "emitted_light_eV": {"HSE06": 4.26, "DD-r²SCAN": 5.35, "HISS": 4.85, "r²SCAN": 3.57}, "its_width_at_0_K_eV": {"HSE06": 0.68, "DD-r²SCAN": 0.73, "HISS": 0.74, "r²SCAN": 0.69}, "absorbed_light_that_frees_the_carrier_eV": {"HSE06": 7.77, "DD-r²SCAN": 9.07, "HISS": 8.62, "r²SCAN": 6.9}, "doubts_on_the_cross_section": "In HSE06 the capture releases over three times its relaxation energy, where one vibration gives far too little, and other routes usually take over. An attractive centre often captures much faster through its hydrogen-like states.", "direct_multiphonon_cross_section_at_300_K_cm²": {"HSE06": "under 1e-24", "DD-r²SCAN": "under 1e-24", "HISS": "under 1e-24", "r²SCAN": "under 1e-24"}, "in_HSE06": {"coupling_eV_per_u½Å": 0.012, "coupling_taken_at": "Ga_Al–Cu_i(0)", "Sommerfeld_factor_at_300_K": 15.0}}, "agreement_between_methods": {"the_level_lies": {"in the gap's upper half": "HSE06, DD-r²SCAN, HISS and r²SCAN"}, "the_lower_barrier_on_the_curves_is": {"the electron's": "HSE06, DD-r²SCAN, HISS and r²SCAN"}, "the_electron's_capture_is": {"inverted": "HSE06, DD-r²SCAN, HISS and r²SCAN"}, "the_hole's_capture_is": {"inverted": "HSE06, DD-r²SCAN, HISS and r²SCAN"}, "range_of_λ_among_the_hybrids_as_percent_of_its_mean": 7}, "atoms_in_HSE06": {"orbital_that_takes_the_carrier": "By Löwdin's projections at x = 0.5 and one k-point, which can make like atoms differ, it has 40% on Ga1 (mostly s), 12% on Al1 (mostly p), 7% on O2 (mostly p), 7% on O3 (mostly p), 7% on O1 (mostly p) and 6% on O11 (mostly p), and 1% on the half of the atoms that is furthest from the defect.", "bonds_and_near_distances_that_change_most_Å_from_0_to_-1": ["Al1–Ga1 2.434 → 2.220", "O9–Cu1 2.308 → 2.479", "O7–Cu1 2.308 → 2.479", "O8–Cu1 2.308 → 2.479", "Al1–Cu1 2.196 → 2.304", "O3–Ga1 1.858 → 1.928"], "columns": "atom | place at x = 0, in Å from the defect's middle | move to x = 1, in Å | moments at x = 0 and 1, in μB | Bader charges likewise", "nearest_atoms": ["Cu1 | 0.00 0.00 2.31 | 0.00 0.00 -0.23 | 0.00 0.00 | 0.54 0.58", "Ga1 | 0.00 0.00 -2.31 | 0.00 0.00 -0.12 | 0.37 0.00 | 1.35 0.73", "O1 | -1.01 1.51 -2.68 | -0.05 0.07 -0.04 | 0.07 0.00 | -1.60 -1.64", "O2 | -0.81 -1.63 -2.68 | -0.03 -0.08 -0.04 | 0.07 0.00 | -1.60 -1.64", "O3 | 1.82 0.12 -2.68 | 0.09 0.01 -0.04 | 0.07 0.00 | -1.60 -1.64", "O4 | 1.85 -0.12 1.75 | 0.04 -0.02 0.06 | 0.00 0.00 | -1.63 -1.63", "O5 | -1.03 -1.54 1.75 | -0.03 -0.02 0.06 | 0.00 0.00 | -1.63 -1.63", "O6 | -0.82 1.67 1.75 | 0.00 0.04 0.06 | 0.00 0.00 | -1.63 -1.63", "Al1 | 0.00 0.00 0.12 | 0.00 0.00 -0.34 | 0.10 0.00 | 2.51 2.46", "O7 | -1.65 0.10 3.93 | 0.00 0.01 0.00 | 0.00 0.00 | -1.71 -1.72", "O8 | 0.74 -1.48 3.93 | -0.01 -0.01 0.00 | 0.00 0.00 | -1.71 -1.72", "O9 | 0.91 1.38 3.93 | 0.01 0.00 0.00 | 0.00 0.00 | -1.71 -1.72", "O10 | -1.68 0.03 -0.33 | -0.06 0.05 0.10 | 0.08 0.00 | -1.71 -1.72", "O11 | 0.86 1.45 -0.33 | 0.07 0.03 0.10 | 0.08 0.00 | -1.71 -1.72"]}, "curves_in_HSE06": {"columns": "x | Q in u½Å | the cell's energy in eV above its own minimum, of Ga_Al–Cu_i(0) | of Ga_Al–Cu_i(-1). Brackets mark a point that the curve leaves out, as one charge's electrons are changing their state there or before it, and a dash one that wasn't obtained.", "points": ["-1.59 | -4.98 | 2.374 | –", "-1.04 | -3.27 | 1.330 | (3.768)", "-0.68 | -2.13 | 0.599 | (3.046)", "-0.33 | -1.04 | 0.142 | 2.236", "0.00 | 0.00 | 0.000 | 1.414", "0.25 | 0.78 | 0.080 | 0.849", "0.50 | 1.57 | 0.321 | 0.399", "0.75 | 2.35 | 0.727 | 0.105", "1.00 | 3.14 | 1.309 | 0.000", "1.29 | 4.06 | 2.234 | 0.159", "1.56 | 4.91 | 3.346 | 0.616", "1.84 | 5.77 | (4.711) | 1.412", "2.12 | 6.65 | – | 2.608"]}, "host_crystal": {"primitive_cell_Å": ["-4.7596 0.0000 0.0000", "2.3798 -4.1219 0.0000", "-2.3798 1.3740 4.3321"], "supercell_matrix": [[-2, -3, -1], [0, 2, -1], [3, 0, -1]], "nearest_image_Å": 12.7, "means_over_directions_in_r²SCAN": {"optical_permittivity": 3.1, "static_permittivity": 10.1, "mean_longitudinal_optical_phonon_meV": 108}, "masses_of_one_band_and_valley_in_HSE06": {"electron": {"density_of_states": 0.38, "harmonic_mean": 0.38}, "hole": {"density_of_states": 2.1, "harmonic_mean": 0.9}}}, "notes_on_the_results": {"notes_with_values_in_HSE06_unless_they_name_another_method": ["This Ga_Al–Cu_i(0) lies 0.33 eV above the lowest that was found at that charge, and so is metastable. The level between the two charges' lowest states is at 6.29 eV from the valence band's edge.", "In Ga_Al–Cu_i(0) the parts have moved apart.", "In Ga_Al–Cu_i(-1) the parts have moved apart."]}, "run_times": ["HSE06 relaxation and search for lower electronic states in our DFT code, 4 runs (191 atoms): 22 to 25 s each on one H100.", "HSE06 in our DFT code: both charges' relaxations, the points of both curves, and the searches for lower electronic states (191 atoms): 181 s on one H100.", "HSE06 relaxation of the perfect supercell, and band edges in the primitive cell, in our DFT code (190 atoms): 22 s on one H200.", "HSE06 electron–phonon couplings with the band edges in our DFT code (191 atoms): 108 s on one H100.", "DD-r²SCAN in our DFT code: both charges' relaxations, the points of both curves, and the searches for lower electronic states (191 atoms): 209 s on one H100.", "DD-r²SCAN relaxation of the perfect supercell, and band edges in the primitive cell, in our DFT code (190 atoms): 14 s on one H200.", "HISS in our DFT code: both charges' relaxations, the points of both curves, and the searches for lower electronic states (191 atoms): 203 s on one H100.", "HISS relaxation of the perfect supercell, and band edges in the primitive cell, in our DFT code (190 atoms): 28 s on one H200.", "r²SCAN in our DFT code: both charges' relaxations, the points of both curves, and the searches for lower electronic states (191 atoms): 545 s on 32 vCPUs (Intel Xeon 6975P-C).", "r²SCAN relaxation of the perfect supercell, and band edges in the primitive cell, in our DFT code (190 atoms): 12 s on 32 vCPUs (AMD EPYC)."]}